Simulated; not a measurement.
{"formula": "Rb2LaNb2O7Cl", "space_group": "P4/mmm", "property": "Seebeck coefficient against doping and temperature", "of": {"carriers": "holes"}, "method": {"name": "Boltzmann equation at a constant relaxation time, on r²SCAN's bands with spin–orbit coupling", "program": "The DFT code and BoltzTraP2 26.3.1", "known_error": "In our only tests with gaps over 1 eV in r²SCAN, on three oxides and TiCoSb, whose gaps reach 2.2 eV, it fell short of all 14 measured coefficients, typically by a third. Our checks add no k-points between the lines that a note describes, so a value can occasionally be off by several times what they show, above all where many bands cross near an edge, as in a supercell."}, "notes": ["Each mass is that of one parabolic band with as many holes and the same conductivity or Seebeck coefficient.", "While one sign of carrier conducts, the coefficient depends on how the relaxation time changes with energy, and not on its length. The second set of values has scattering in proportion to the density of states, which in doped crystals missed measurements by more, nearly always falling short, and sometimes had the wrong sign.", "Doping only moves the Fermi level in the static crystal's bands, which is crude at 10²¹ per cm³. Phonon drag and polarons are left out, and whether the crystal can be so doped or so heated isn't calculated.", "The remaining notes are on the crystal's structure and ground state.", "The gap in r²SCAN is typically 20 to 30% too narrow, by our tests."], "caution": "Some of these results are doubtful; see the notes after them.", "values": {"net_doping_per_cm3": [1e+18, 1e+19, 1e+20, 1e+21], "seebeck_coefficient_microvolt_per_K": {"300 K": [754, 556, 358, 162], "600 K": [813, 615, 417, 219], "900 K": [852, 653, 455, 258]}, "seebeck_coefficient_with_scattering_by_density_of_states_microvolt_per_K": {"300 K": [740, 542, 346, 161], "600 K": [796, 598, 399, 200], "900 K": [829, 631, 433, 234]}, "seebeck_coefficient_by_axis_microvolt_per_K": {"a": {"300 K": [753, 554, 356, 160], "600 K": [802, 604, 405, 206], "900 K": [834, 636, 438, 239]}, "c": {"300 K": [1238, 1039, 838, 611], "600 K": [1058, 859, 659, 443], "900 K": [994, 796, 596, 388]}}, "conductivity_over_relaxation_time_1e18_per_ohm_m_s": {"300 K": [0.011, 0.11, 1.1, 10], "600 K": [0.0093, 0.093, 0.93, 9.0], "900 K": [0.0081, 0.081, 0.81, 7.8]}, "conductivity_over_relaxation_time_by_axis_1e18_per_ohm_m_s": {"a": {"300 K": [0.016, 0.16, 1.6, 15], "600 K": [0.013, 0.13, 1.3, 13], "900 K": [0.011, 0.11, 1.1, 10]}, "c": {"300 K": [7.6e-05, 0.00076, 0.008, 0.13], "600 K": [0.0012, 0.012, 0.13, 1.5], "900 K": [0.0026, 0.026, 0.27, 2.9]}}, "fermi_level_below_the_valence_band_top_eV": {"300 K": [-0.17, -0.11, -0.05, 0.02], "600 K": [-0.39, -0.27, -0.15, -0.02], "900 K": [-0.62, -0.44, -0.26, -0.07]}, "conductivity_mass_in_electron_masses": {"300 K": [2.7, 2.7, 2.7, 2.7], "600 K": [3.0, 3.0, 3.0, 3.1], "900 K": [3.5, 3.5, 3.5, 3.6]}, "seebeck_mass_in_electron_masses": {"300 K": [7.5, 7.5, 7.5, 6.9], "600 K": [6.0, 6.0, 5.9, 5.7], "900 K": [5.3, 5.3, 5.3, 5.2]}, "highest_power_factor_over_relaxation_time_1e10_W_per_m_K2_s": {"300 K": 27, "600 K": 43, "900 K": 52}, "doping_at_that_power_factor_per_cm3": {"300 K": 9e+20, "600 K": 1e+21, "900 K": 1e+21}, "seebeck_coefficient_at_that_power_factor_microvolt_per_K": {"300 K": 172, "600 K": 219, "900 K": 258}, "gap_of_these_bands_eV": 2.06}, "structure": {"cell": {"a": 3.886, "c": 15.077}, "sites": [["Rb", "2g", 0, 0, 0.3669], ["La", "1a", 0, 0, 0], ["Nb", "2h", 0.5, 0.5, 0.1518], ["O", "1c", 0.5, 0.5, 0], ["O", "2h", 0.5, 0.5, 0.2694], ["O", "4i", 0, 0.5, 0.1233], ["Cl", "1d", 0.5, 0.5, 0.5]], "relaxed_in": "r²SCAN", "starting_structure": "a measured one from the Crystallography Open Database"}, "ground_state": {"method": "r²SCAN", "program": "dft", "energy_above_hull_meV_per_atom": 19, "magnetic_order": "none"}, "notes_on_the_results": {"notes": ["The bands have a gap of 2.06 eV, against a gap of 2.07 eV without spin–orbit coupling. r²SCAN puts empty f bands too low and filled ones too high, so these results would be unreliable if the narrow f bands of La lay near a band edge, which this calculation doesn't tell.", "The sums count the calculated bands' states within 1.2 eV of the band edges, with BoltzTraP2's limit on the Fermi function's argument (fd._FD_XMAX) set to 60. For the second set, our script finds the mean squared velocity at each energy in bins of 0.005 meV, on up to eight randomly shifted k-meshes.", "BoltzTraP2 interpolated the bands from 621 k-points that symmetry leaves distinct, and misses further points near the edges by about 1 meV. The crystal's lattice planes lie up to 15.1 Å apart, so each k-point near a band edge was put on a line of 16 across the zone, at right angles to those planes. As a check, the sums were repeated with lines of half as many, and with a Fourier series that is smoother from one line to the next, each time with other random shifts. That changes the given tables of Seebeck coefficients and conductivities by 4% or less, with a coefficient's size taken as at least 86 μV/K and at most 500.", "The values without an axis are for grains of all orientations side by side. It can conduct under 5% as well along c as it does at best, so the coefficient there is of little use.", "The highest power factor is sought among the dopings of 10¹⁷ to 10²¹ per cm³ that give the coefficient the carriers' own sign, and leave the Fermi level within 0.5 eV of the gap. At 600 and 900 K it is still rising at one of those limits."]}, "run_times": {"this_property": ["r²SCAN+SOC single point with band energies, 3 runs (13 atoms, 36 k-points): from 11 s (bands at 30 k-points) to 31 s (bands at 124 k-points) on 16 vCPUs (AMD EPYC), summing to 55 s.", "r²SCAN+SOC single point with band energies, 2 runs (13 atoms, 36 k-points, bands at 234 k-points): 47 to 50 s each on 16 vCPUs (Intel Xeon).", "BoltzTraP2, band interpolation and Boltzmann transport, 3 runs (13 atoms, 10 bands): from 9 s (340 irreducible k-points) to 22 s (621 irreducible k-points) on 4 vCPUs (AMD EPYC), summing to 51 s.", "Together these used 44 vCPU-minutes."]}}